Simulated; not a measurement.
{"formula": "V4CrPt5", "space_group": "P4/mmm", "property": "plasma frequency and Fermi velocity", "method": {"name": "r²SCAN", "program": "The DFT code and BoltzTraP2 26.3.1", "known_error": "In our tests on 28 metals, its plasma frequencies missed the measured ones by 13% in the median and were mostly too high, most of all in the magnets Fe and FeSn, at 1.7 and 2.6 times the measured."}, "notes": ["BoltzTraP2 interpolated the bands from 3582 irreducible k-points. The sums over the Fermi surface are at 300 K, without spin–orbit coupling. The plasma frequency is Drude's, unscreened. All electrons are taken to have one mean free path λ, which isn't calculated. Correlations that make electrons heavier are left out.", "These are the figures of the magnetic order that is given, and can change much with that order.", "The remaining notes are on the crystal's structure and ground state.", "r²SCAN puts the magnetic metals Cr, Fe and Co too low in energy beside many of their compounds, so one that has been made can seem unstable, most of all where that element is among its competing phases.", "r²SCAN can give a metal moments that are too large, or that the real one lacks, and can choose the wrong order."], "structure": {"cell": {"a": 2.714, "c": 19.326}, "sites": [["V", "2g", 0, 0, 0.1998], ["V", "2g", 0, 0, 0.3999], ["Cr", "1a", 0, 0, 0], ["Pt", "1d", 0.5, 0.5, 0.5], ["Pt", "2h", 0.5, 0.5, 0.1022], ["Pt", "2h", 0.5, 0.5, 0.3003]], "relaxed_in": "r²SCAN", "starting_structure": "a calculated one from the Alexandria database"}, "values": {"plasma_frequency_eV": 3.85, "rms_fermi_velocity_1e5_m_per_s": 3.64, "resistivity_times_mean_free_path_1e-16_ohm_m2": 13.2, "lowest_plasma_frequency_eV": 3.08, "highest_plasma_frequency_eV": 4.19, "resistivity_times_mean_free_path_along_best_axis_1e-16_ohm_m2": 11.1, "resistivity_times_mean_free_path_along_worst_axis_1e-16_ohm_m2": 21.3}, "ground_state": {"method": "r²SCAN", "program": "dft", "energy_above_hull_meV_per_atom": 35, "magnetic_order": "antiferromagnetic"}, "notes_on_the_results": {"notes": ["The plasma frequency is 4.19 eV in the ab plane and 3.08 along c, with a root mean square of 3.85. On their own k-mesh, these sums have 0.61 states per eV and atom at the Fermi level.", "The resistivity times λ is 11.1 × 10⁻¹⁶ Ω m² in the ab plane and 21.3 along c, with a harmonic mean of 13.2."]}, "run_times": {"this_property": ["r²SCAN single point with band energies, 25 runs (20 atoms, 324 k-points, spin-polarised): from 33 s (bands at 40 k-points) to 2.4 min (bands at 326 k-points) on 16 vCPUs (AMD EPYC), summing to 43 min.", "BoltzTraP2, band interpolation and Boltzmann transport, 5 runs (20 atoms, 34 bands): from 5 s (40 irreducible k-points) to 21 s (1,235 irreducible k-points) on 4 vCPUs (AMD EPYC), summing to 52 s.", "BoltzTraP2, band interpolation and Boltzmann transport (20 atoms, 34 bands, 3,582 irreducible k-points): 90 s on 32 vCPUs (AMD EPYC).", "Together these used 12 vCPU-hours."]}}